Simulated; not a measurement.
{"formula": "ZrTi3Zn4", "space_group": "P4/mmm", "property": "magnetic ground state among collinear orders", "method": {"name": "r²SCAN", "program": "dft", "known_error": "On metals with no moment on V to Ni or in an f shell in our tests, it told rightly whether a magnet has a net moment or is an antiferromagnet in 4 of 7, gave moments to 7 of 18 that have no magnetic order, and made weak magnets' moments several times too large. Its competing phases and elements may have used any of our builds. Put on one zero, their energies agreed within 0.13 meV per atom in nine of ten, but about one magnetic run in fifty ended in another state."}, "notes": ["The moments are spins alone, and a site's is that within a sphere whose radius is about 0.4 of its atom's shortest bond.", "A label such as Ti2 counts that element's sites, in the structure's order."], "caution": "Some of these results are doubtful; see the notes after them.", "structure": {"cell": {"a": 4.492, "c": 6.373}, "sites": [["Zr", "1a", 0, 0, 0], ["Ti", "1b", 0, 0, 0.5], ["Ti", "1c", 0.5, 0.5, 0], ["Ti", "1d", 0.5, 0.5, 0.5], ["Zn", "4i", 0, 0.5, 0.2649]], "relaxed_in": "r²SCAN", "starting_structure": "a calculated one from the Alexandria database"}, "values": {"magnetic_order": "antiferromagnetic", "kind_of_order_is_decided_in_this_method": true, "net_moment_μB_per_formula_unit": 0.0, "site_moments_μB": {"Ti2": [0.64, -0.64], "Ti3": [0.25, -0.25]}, "list_of_orders": [{"order": "the ground state's order (spins opposed in all of the Ti2–Ti2 pairs at 4.48 Å and none at 6.41 Å)", "energy_meV_per_magnetic_atom": -3.8}, {"order": "spins opposed in all of the Ti1–Ti1 pairs at 4.48 Å, all of the Ti2–Ti2 pairs at 4.48 Å, half of the Ti1–Ti2 pairs at 4.50 Å and all of the Ti2–Ti2 pairs at 6.41 Å", "energy_meV_per_magnetic_atom": -3.1}, {"order": "spins opposed in half of the Ti2–Ti2 pairs at 4.48 Å and none at 6.41 Å (0.5 μB on only 1/3 of the Ti)", "energy_meV_per_magnetic_atom": -0.9}, {"order": "spins opposed in none of the Ti1–Ti1 pairs at 4.48 Å, none of the Ti2–Ti2 pairs at 4.48 Å, all of the Ti1–Ti2 pairs at 4.50 Å and none of the Ti2–Ti2 pairs at 6.41 Å", "energy_meV_per_magnetic_atom": 0}]}, "ground_state": {"method": "r²SCAN", "program": "dft", "energy_above_hull_meV_per_atom": 38}, "notes_on_the_results": {"notes": ["By their coarse meshes of k-points, the list's energies can be several meV off.", "Spins are opposed in all of the Ti2–Ti2 pairs at 4.49 Å and in none at 6.35 Å. The spins form alternating (110) layers, 3.2 Å apart. DFT often gives a metal weak moments that the real one lacks, so this one's may not be real.", "This is the lowest state found from eight collinear starts. The list's distances and energies, per magnetic atom, are from rougher runs with fewer k-points, on the structure relaxed from parallel spins. With the two compared states relaxed and with the full k-points, this state lies 6.8 meV per magnetic atom below the state that parallel spins led to. Some spins of a parallel start turned over by themselves, so there is no relaxed parallel state to compare with. The list leaves out further states, from +1.7 up. The atoms that count as magnetic here are 1/3 of the Ti."]}}